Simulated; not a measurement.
{"formula": "SrCe2S4", "space_group": "I-42d", "property": "altermagnetism and spin splitting", "method": {"name": "r²SCAN", "program": "dft", "known_error": "Its classing of a given order agreed with a second analysis for all 137 antiferromagnets in our tests, so it is as sure as the calculated order and structure."}, "notes": ["These values belong to the calculated collinear order, which may well not be the real one, and another order would have others.", "The remaining notes are on the crystal's structure and ground state.", "r²SCAN leaves the 4f electron of trivalent Ce at the Fermi level, which can make an insulator a metal. A partly filled 4f shell has several states in r²SCAN, and a calculation can end in one that is up to 0.1 eV per atom above the lowest.", "r²SCAN can choose the wrong magnetic order, or give one to a crystal that really has none."], "caution": "Some of these results are doubtful; see the notes after them.", "structure": {"cell": {"a": 8.765, "c": 8.717}, "sites": [["Sr", "4a", 0, 0, 0], ["Ce", "8d", 0.3727, 0.25, 0.125], ["S", "16e", 0.0739, 0.1746, 0.3092]], "relaxed_in": "r²SCAN", "starting_structure": "a calculated one from the Materials Project"}, "values": {"is_altermagnet": false, "largest_spin_moment_within_a_sphere_μB": 1.0, "best_other_order_less_best_altermagnet_meV_per_magnetic_atom": -0.3}, "ground_state": {"method": "r²SCAN", "program": "dft", "energy_above_hull_meV_per_atom": 0, "magnetic_order": "antiferromagnetic", "kind_of_order_is_decided_in_this_method": false}, "notes_on_the_results": {"notes": ["In the calculated order, spins are opposed in 1/4 of the Ce–Ce pairs at 4.10 Å and in half at 4.86 Å. The real crystal's pattern can be another.", "It isn't an altermagnet, since a translation takes one spin's atoms to the other's, which makes the two spins' bands the same at every k-point. Of the orders that were searched, the best altermagnet lies within 1 meV per Ce of it, which is too close to rank. That compares the best order of each sort on the structure and k-points of the search's rougher runs, and so leaves out what each gains by relaxing.", "The remaining notes are on the crystal's structure and ground state.", "The magnetic order is undecided, since the states that were compared may fill their orbitals differently.", "Beside the open 4f shell of trivalent Ce, the gap in r²SCAN usually opens at the 4f levels, and one of this size was typically a third of HSE06's in our tests."]}}